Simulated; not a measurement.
{"material": "amorphous Y₀.₅Zr₀.₅O₁.₂₇N₀.₃₂ on 4H-SiC", "family": "amorphous insulators on GaN and silicon carbide", "design": {"channel": "4H-SiC", "host": "Y", "guest": "Zr", "share": 0.5, "nitrogen": 0.2}, "what": "one cell of amorphous Y₀.₅Zr₀.₅O₁.₂₇N₀.₃₂", "formula": "Y19Zr19N11O50", "method": "Quenched from the melt with the learned potential PET-MAD, which also gave the vibrations, and relaxed with its cell in r²SCAN (our DFT code). The gap with vibrations is from one snapshot, so its difference from the gap at rest is noisy. A gap is at Γ. It passes over one filled level for every 20 anions, and up to as many empty ones that are spread over fewer than ten atoms. The optical permittivity is from r²SCAN in VASP.", "check_against_measurements": {"summary": "Barriers for holes were compared with 18 photoemission values from three groups, mostly of simple oxides on GaN. A change of insulator within one group's values was 0.63 eV off, against 1.03 eV for predicting no change, but among the metal oxides alone it was hardly better than predicting no change. Barriers for electrons failed the same check (1.6 eV off, no better than no change), and oxynitrides, the interface's own dipole and the other properties are unchecked.", "properties": {"barrier for holes": {"bar": "missed, with an error in a change of 0.63 eV, where 0.5 was allowed and predicting no change gives 1.03", "least_change_taken_as_resolved": "0.65 eV"}}, "failed": {"barrier for electrons": "an error in a change of 1.63 eV, against a bar of 0.50 and 1.60 for predicting no change"}}, "known_limit": "Against 12 measured cases on GaN and SiC, ten of this method's conduction edges were within about 0.8 eV, as often high as low. MgO's was about 3 eV too low, and that of an oxide of Al and Ti 1.5 eV too high. So a change in the barrier for electrons between insulators was no better than predicting none.", "caveats": ["By our own rule, a cell is partly crystallised if its cations' strongest Bragg peak is over half a perfect crystal's. Glassy ones have 0.15 to 0.4 of it, and some lie between.", "The hybrid's gaps of these glasses can miss those of real films by about 2 eV either way. Silica's is 9.9 eV against a measured 8.9 (Afanas'ev and Stesmans, 2000), and MgO's barriers on GaN are 2.3 eV for holes and 0.1 for electrons, against a measured 1.2 and 2.8 (Supardan and colleagues, 2019)."], "quench_ps": 13.8, "partly_crystallised": false, "density_g_cm3": 5.119, "optical_permittivity_zz": 4.648, "gap_ev": {"r2scan": 3.431, "hse06": 4.281, "dielectric_dependent_pbe0": 4.745, "dielectric_dependent_pbe0_with_vibrations": 4.412}, "cations": {"Y": {"anions_around": 6.368, "median_bond_angstrom": 2.308}, "Zr": {"anions_around": 5.737, "median_bond_angstrom": 2.113}}, "largest_force_left_ev_angstrom": 0.063, "structure_from_learned_potential": {"lattice_angstrom": [[11.274, 0.0, 0.0], [0.0, 11.274, 0.0], [0.0, 0.0, 11.274]], "sites_fractional": [["Y", 0.5754, 0.4228, 0.3408], ["O", 0.4005, 0.1906, 0.1002], ["N", 0.7786, 0.0658, 0.1204], ["Zr", 0.7938, 0.6092, 0.4171], ["Y", 0.4617, 0.8134, 0.9511], ["Zr", 0.2608, 0.1205, 0.01], ["Zr", 0.2755, 0.8746, 0.3979], ["Y", 0.7503, 0.8351, 0.6397], ["O", 0.8882, 0.86, 0.1913], ["N", 0.8932, 0.4956, 0.5192], ["O", 0.9283, 0.9297, 0.6741], ["Zr", 0.0837, 0.8606, 0.6014], ["O", 0.6525, 0.248, 0.8675], ["O", 0.6295, 0.7872, 0.177], ["N", 0.7184, 0.4618, 0.0061], ["Zr", 0.7389, 0.8993, 0.07], ["Y", 0.4952, 0.6924, 0.5779], ["N", 0.4921, 0.52, 0.1815], ["Y", 0.3998, 0.1217, 0.2904], ["Zr", 0.2182, 0.8467, 0.1208], ["O", 0.8759, 0.693, 0.7735], ["O", 0.3035, 0.9419, 0.9544], ["O", 0.6623, 0.2966, 0.2096], ["O", 0.9031, 0.2529, 0.2376], ["Zr", 0.7487, 0.1453, 0.2855], ["Y", 0.3399, 0.3853, 0.5471], ["O", 0.3827, 0.7916, 0.77], ["O", 0.4549, 0.3911, 0.9117], ["Zr", 0.9744, 0.8698, 0.8616], ["Y", 0.095, 0.1824, 0.7609], ["Y", 0.5464, 0.395, 0.7468], ["O", 0.0219, 0.0309, 0.8941], ["Zr", 0.827, 0.4022, 0.1413], ["O", 0.2452, 0.7671, 0.5512], ["Y", 0.562, 0.3021, 0.0377], ["Y", 0.6069, 0.8687, 0.3601], ["O", 0.8813, 0.2007, 0.7547], ["Y", 0.2503, 0.6468, 0.7329], ["O", 0.6164, 0.5706, 0.4689], ["N", 0.7744, 0.7911, 0.4433], ["Y", 0.3692, 0.5351, 0.0019], ["N", 0.3456, 0.0339, 0.4707], ["O", 0.2143, 0.5444, 0.8866], ["O", 0.3308, 0.9461, 0.2319], ["O", 0.8005, 0.7044, 0.0242], ["Zr", 0.1807, 0.1209, 0.4899], ["Zr", 0.6412, 0.6072, 0.1219], ["O", 0.4984, 0.2806, 0.605], ["O", 0.5663, 0.8709, 0.5493], ["N", 0.7528, 0.531, 0.2536], ["O", 0.2735, 0.1342, 0.8341], ["O", 0.053, 0.7884, 0.0221], ["Zr", 0.2487, 0.3814, 0.2784], ["O", 0.5844, 0.0666, 0.3515], ["O", 0.4747, 0.0285, 0.7516], ["Zr", 0.8219, 0.3361, 0.8498], ["Y", 0.0898, 0.4292, 0.9756], ["O", 0.6961, 0.0306, 0.6562], ["O", 0.4376, 0.7611, 0.3803], ["O", 0.9516, 0.6752, 0.3143], ["O", 0.7692, 0.2414, 0.4487], ["N", 0.3454, 0.722, 0.0821], ["O", 0.1232, 0.802, 0.7736], ["O", 0.0877, 0.4322, 0.3353], ["O", 0.2079, 0.2069, 0.3323], ["O", 0.9752, 0.4339, 0.8044], ["Zr", 0.3654, 0.6488, 0.2616], ["O", 0.7322, 0.4702, 0.7569], ["Y", 0.5203, 0.0792, 0.5667], ["Y", 0.9471, 0.3303, 0.4197], ["O", 0.7959, 0.9105, 0.8908], ["Y", 0.1156, 0.6076, 0.421], ["N", 0.0962, 0.9443, 0.4353], ["Y", 0.9731, 0.1268, 0.0752], ["O", 0.5655, 0.6471, 0.9511], ["O", 0.6364, 0.7008, 0.7233], ["O", 0.1419, 0.0327, 0.112], ["Zr", 0.9266, 0.8623, 0.3664], ["O", 0.907, 0.2992, 0.0014], ["O", 0.015, 0.1946, 0.5386], ["Zr", 0.3108, 0.9676, 0.7705], ["O", 0.1682, 0.0204, 0.6652], ["O", 0.9878, 0.7218, 0.5436], ["O", 0.8386, 0.0194, 0.3876], ["N", 0.1945, 0.7458, 0.2751], ["Zr", 0.9638, 0.5592, 0.6662], ["O", 0.128, 0.2389, 0.9739], ["N", 0.305, 0.5228, 0.3833], ["Y", 0.8488, 0.1107, 0.5754], ["O", 0.2224, 0.2534, 0.6109], ["O", 0.4149, 0.3108, 0.3604], ["Y", 0.6567, 0.0554, 0.8411], ["O", 0.9693, 0.5166, 0.1004], ["O", 0.2396, 0.4393, 0.1128], ["Zr", 0.9473, 0.692, 0.1316], ["O", 0.4111, 0.5286, 0.667], ["O", 0.5844, 0.9528, 0.9879], ["Zr", 0.7264, 0.6212, 0.8574], ["O", 0.1342, 0.5391, 0.6164]]}, "structure_after_r2scan": {"lattice_angstrom": [[11.319, 0.084, 0.058], [0.084, 11.253, 0.239], [0.058, 0.239, 11.152]], "sites_fractional": [["Y", 0.5973, 0.3819, 0.3759], ["O", 0.4025, 0.1944, 0.0874], ["N", 0.7791, 0.0593, 0.117], ["Zr", 0.7795, 0.6012, 0.423], ["Y", 0.4617, 0.8182, 0.9498], ["Zr", 0.2636, 0.1196, 0.0052], ["Zr", 0.2739, 0.879, 0.3956], ["Y", 0.7454, 0.8343, 0.6426], ["O", 0.8931, 0.8571, 0.1905], ["N", 0.8983, 0.4991, 0.5202], ["O", 0.9245, 0.9287, 0.6723], ["Zr", 0.0845, 0.8679, 0.5982], ["O", 0.6531, 0.2536, 0.8653], ["O", 0.6332, 0.78, 0.1878], ["N", 0.7181, 0.4673, 0.0068], ["Zr", 0.7383, 0.8918, 0.0699], ["Y", 0.4855, 0.7063, 0.5913], ["N", 0.4864, 0.519, 0.1856], ["Y", 0.4014, 0.1229, 0.282], ["Zr", 0.2154, 0.8459, 0.1195], ["O", 0.8853, 0.6867, 0.7792], ["O", 0.303, 0.9435, 0.9496], ["O", 0.6617, 0.2886, 0.2033], ["O", 0.903, 0.2439, 0.2381], ["Zr", 0.7503, 0.1369, 0.2781], ["Y", 0.3428, 0.3949, 0.547], ["O", 0.3857, 0.7902, 0.7681], ["O", 0.4738, 0.4213, 0.8962], ["Zr", 0.9741, 0.8736, 0.8602], ["Y", 0.09, 0.1966, 0.7541], ["Y", 0.5643, 0.4268, 0.7237], ["O", 0.0138, 0.0332, 0.8953], ["Zr", 0.8258, 0.3968, 0.1403], ["O", 0.2491, 0.7784, 0.5579], ["Y", 0.5598, 0.3124, 0.0314], ["Y", 0.6012, 0.8702, 0.3608], ["O", 0.8728, 0.1919, 0.7521], ["Y", 0.2443, 0.6531, 0.7356], ["O", 0.615, 0.5471, 0.4921], ["N", 0.7651, 0.7829, 0.4457], ["Y", 0.3672, 0.5384, 0.0043], ["N", 0.3453, 0.0355, 0.4705], ["O", 0.2098, 0.5465, 0.8915], ["O", 0.3375, 0.9462, 0.2286], ["O", 0.8061, 0.7042, 0.0314], ["Zr", 0.1809, 0.1256, 0.4842], ["Zr", 0.6366, 0.6012, 0.1364], ["O", 0.5171, 0.3023, 0.5896], ["O", 0.5659, 0.8783, 0.5528], ["N", 0.7499, 0.5091, 0.2672], ["O", 0.2674, 0.1372, 0.8255], ["O", 0.0575, 0.7892, 0.02], ["Zr", 0.2493, 0.3795, 0.2798], ["O", 0.5842, 0.0693, 0.3491], ["O", 0.4709, 0.0302, 0.7504], ["Zr", 0.8228, 0.3253, 0.8486], ["Y", 0.0906, 0.4237, 0.9783], ["O", 0.6928, 0.0323, 0.6553], ["O", 0.4386, 0.7571, 0.3885], ["O", 0.9427, 0.6661, 0.3141], ["O", 0.7542, 0.2473, 0.4432], ["N", 0.3449, 0.7214, 0.0834], ["O", 0.1296, 0.817, 0.7755], ["O", 0.0856, 0.4268, 0.3345], ["O", 0.2118, 0.2027, 0.3166], ["O", 0.9942, 0.4003, 0.7944], ["Zr", 0.3671, 0.6467, 0.2687], ["O", 0.7613, 0.4761, 0.7576], ["Y", 0.5205, 0.0835, 0.5628], ["Y", 0.9378, 0.335, 0.4142], ["O", 0.7907, 0.9049, 0.8865], ["Y", 0.1052, 0.6015, 0.4229], ["N", 0.0996, 0.9549, 0.4313], ["Y", 0.9766, 0.1193, 0.077], ["O", 0.5777, 0.6614, 0.9632], ["O", 0.6384, 0.688, 0.7248], ["O", 0.1456, 0.0275, 0.11], ["Zr", 0.9249, 0.8514, 0.3714], ["O", 0.9056, 0.2945, 0.0024], ["O", 0.0109, 0.2008, 0.5357], ["Zr", 0.3041, 0.971, 0.7641], ["O", 0.1607, 0.0296, 0.6606], ["O", 0.9907, 0.7419, 0.5245], ["O", 0.8371, 0.0132, 0.3934], ["N", 0.1894, 0.7494, 0.2795], ["Zr", 0.9564, 0.5448, 0.6785], ["O", 0.1273, 0.2348, 0.975], ["N", 0.2941, 0.5221, 0.3856], ["Y", 0.8491, 0.1062, 0.5738], ["O", 0.2207, 0.2618, 0.5987], ["O", 0.4151, 0.3079, 0.3615], ["Y", 0.6542, 0.06, 0.8409], ["O", 0.9667, 0.5125, 0.0988], ["O", 0.2402, 0.4311, 0.1097], ["Zr", 0.9534, 0.6895, 0.1332], ["O", 0.4033, 0.5376, 0.6656], ["O", 0.5845, 0.9534, 0.9924], ["Zr", 0.733, 0.62, 0.8728], ["O", 0.1253, 0.5532, 0.6242]]}, "run_times": ["r²SCAN and HSE06 on the channel's crystal in our DFT code (8 atoms): 8 s on 16 vCPUs (Intel Xeon).", "melt, quench and vibrations of the glass with PET-MAD, 6 runs (99 atoms): 1,512 to 1,624 s each on 4 vCPUs (AMD EPYC).", "r²SCAN relaxation of the glass in our DFT code, 6 runs (99 atoms): 198 to 818 s each on 16 vCPUs (AMD EPYC, Intel Xeon).", "levels of the glass in our DFT code, once with HSE06 and twice with dielectric-dependent PBE0, 6 runs (99 atoms): 198 to 499 s each on 16 vCPUs (AMD EPYC, Intel Xeon).", "melt and quench of the insulator on the channel with PET-MAD, 10 runs (272 atoms): 671 to 1,394 s each on 16 vCPUs (AMD EPYC, Intel Xeon).", "r²SCAN relaxation of the stack in our DFT code, 10 runs (368 atoms): 184 to 492 s each on 16 vCPUs (AMD EPYC, Intel Xeon)."]}